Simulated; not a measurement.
{"formula": "Ba3Er2Cu2PtO10", "space_group": "C2/m", "property": "phonon spectrum", "method": {"name": "harmonic phonons by finite displacements in r²SCAN", "program": "Our DFT code for the forces and phonopy 4.13 for the interpolation, with our own scripts for the force constants and sums", "known_error": "In our tests of r²SCAN on magnetic insulators, mostly with a U, the highest optical frequency at Γ, without any longitudinal shift, was typically 1% from the measured one and at worst 35% (17 crystals), and the entropy, which lacks the spins' part, up to 22% too low (4)."}, "notes": ["The force constants are from frozen waves at 6 distinct wavevectors, on a superlattice that is at least 11 Å across.", "The LO–TO splitting is from Born charges and ε∞ found by perturbation theory in our DFT code with PBEsol+U, on the crystal as relaxed in PBEsol+U, with a U of 7 eV on Cu, so the longitudinal modes and the highest frequency are less sure than the rest.", "The optical frequencies at Γ are without the shift of the longitudinal modes.", "The sums over the modes are given whether or not the crystal survives to each temperature, and leave out anharmonicity, thermal expansion and the spins' part.", "The sums also lack the part of the 4f electrons that are held in the core.", "An instability between the calculated wavevectors could be missed, as could a weak one to a uniform strain.", "The Debye temperature is that of a Debye spectrum with the same mean frequency, and can lie far from the usual one, which rests on the sound waves.", "The dispersion's lines are in the reciprocal axes of the conventional cell, and run from Γ up to the wave that doubles the primitive cell. A point with * is interpolated, which is least sure for the lowest branches, and can make a real mode imaginary. At ζ = 0 the longitudinal modes have their shift for that direction.", "Wavevectors q are in the reciprocal axes of the conventional cell.", "Our tests of these vibrations against measurement had no crystal with a partly filled 4f shell in the core.", "The values leave out spin–orbit coupling.", "The remaining notes are on the crystal's structure and ground state.", "Er is calculated as trivalent, with its 4f electrons held in the core, so their moment and levels are left out. Its PAW file is pslibrary's, regenerated with an added f projector that was set by agreement with VASP.", "The ground state's values with spin–orbit coupling are our DFT code's without it, plus the changes that VASP finds in r²SCAN, since our DFT code can't add it with our PAW files that hold 4f electrons in the core.", "r²SCAN can choose the wrong magnetic order, or give one to a crystal that really has none."], "caution": "The crystal's structure or ground state is in some doubt; see the notes after the results.", "values": {"has_imaginary_modes": false, "highest_frequency_cm-1": 654, "optical_frequencies_at_gamma_cm-1": [68, 76, 86, 92, 100, 111, 114, 118, 126, 131, 131, 137, 145, 150, 152, 166, 166, 171, 181, 188, 214, 216, 244, 263, 273, 275, 276, 281, 286, 304, 307, 309, 339, 348, 348, 363, 398, 415, 435, 444, 457, 458, 507, 535, 563, 570, 581, 605, 606, 617, 638], "highest_longitudinal_frequency_at_gamma_cm-1": 641, "frequencies_at_zone_boundary_cm-1": {"q = (1, 0, 1/2)": [53, 63, 67, 77, 83, 89, 94, 98, 102, 107, 110, 123, 130, 136, 140, 145, 152, 157, 161, 166, 174, 175, 191, 206, 220, 230, 256, 258, 266, 274, 296, 302, 303, 309, 331, 341, 344, 372, 386, 389, 409, 421, 454, 456, 457, 508, 545, 577, 586, 605, 614, 616, 628, 648], "q = (0, 0, 1/2)": [55, 56, 57, 63, 66, 83, 98, 104, 113, 115, 116, 124, 127, 130, 137, 140, 160, 161, 162, 172, 172, 174, 177, 226, 231, 238, 246, 261, 274, 275, 282, 292, 307, 320, 320, 349, 351, 370, 372, 396, 416, 450, 452, 454, 479, 509, 545, 575, 577, 597, 608, 611, 618, 637], "q = (1, 0, 0)": [56, 61, 64, 65, 91, 95, 100, 105, 106, 106, 120, 124, 125, 131, 139, 141, 150, 159, 162, 163, 165, 185, 187, 217, 226, 231, 260, 262, 274, 277, 281, 288, 289, 313, 317, 336, 353, 372, 391, 394, 418, 439, 448, 453, 457, 509, 536, 559, 581, 600, 614, 623, 625, 654], "q = (1/2, 1/2, 0)": [59, 61, 73, 80, 86, 89, 94, 97, 102, 116, 126, 126, 127, 140, 143, 145, 155, 164, 166, 176, 177, 177, 190, 216, 242, 257, 265, 268, 276, 286, 290, 300, 311, 313, 351, 363, 366, 371, 375, 386, 392, 408, 417, 438, 540, 553, 555, 573, 576, 580, 582, 611, 615, 641], "q = (1/2, 1/2, 1/2)": [60, 72, 77, 85, 89, 94, 96, 100, 104, 104, 106, 117, 130, 134, 150, 153, 158, 159, 163, 170, 174, 185, 194, 218, 232, 254, 258, 268, 280, 286, 292, 306, 313, 343, 352, 357, 370, 370, 376, 386, 391, 404, 408, 437, 539, 547, 553, 556, 569, 583, 599, 602, 609, 639]}, "dispersion_cm-1": {"(ζ, 0, 0)": {"ζ = 0": [0, 0, 0, 68, 77, 86, 92, 100, 111, 114, 118, 126, 131, 137, 138, 145, 151, 152, 166, 171, 180, 188, 192, 214, 216, 244, 265, 273, 275, 276, 281, 286, 304, 307, 313, 339, 348, 363, 384, 398, 431, 435, 444, 457, 459, 507, 535, 563, 581, 605, 606, 617, 638, 639], "ζ = 1/2*": [34, 39, 63, 75, 81, 85, 91, 96, 106, 112, 116, 124, 129, 137, 141, 145, 150, 153, 161, 164, 181, 186, 192, 212, 221, 239, 262, 264, 275, 276, 282, 292, 295, 307, 313, 338, 351, 367, 389, 398, 417, 439, 446, 455, 459, 508, 535, 561, 581, 602, 611, 619, 628, 651], "ζ = 1": [56, 61, 64, 65, 91, 95, 100, 105, 106, 106, 120, 124, 125, 131, 139, 141, 150, 159, 162, 163, 165, 185, 187, 217, 226, 231, 260, 262, 274, 277, 281, 288, 289, 313, 317, 336, 353, 372, 391, 394, 418, 439, 448, 453, 457, 509, 536, 559, 581, 600, 614, 623, 625, 654]}, "(0, ζ, 0)": {"ζ = 0": [0, 0, 0, 68, 76, 88, 92, 100, 114, 118, 118, 126, 131, 137, 145, 146, 150, 152, 166, 166, 171, 181, 205, 214, 216, 244, 263, 274, 275, 276, 284, 286, 307, 309, 324, 341, 348, 348, 363, 397, 415, 435, 444, 458, 493, 507, 563, 570, 581, 597, 605, 606, 617, 638], "ζ = 1/2*": [58, 62, 65, 72, 84, 94, 100, 102, 111, 114, 120, 123, 124, 139, 149, 149, 154, 162, 166, 175, 176, 181, 189, 216, 240, 258, 261, 272, 274, 289, 291, 301, 305, 315, 348, 365, 367, 371, 376, 384, 395, 404, 418, 438, 542, 552, 554, 573, 575, 582, 590, 598, 619, 643], "ζ = 1": [56, 61, 64, 65, 91, 95, 100, 105, 106, 106, 120, 124, 125, 131, 139, 141, 150, 159, 162, 163, 165, 185, 187, 217, 226, 231, 260, 262, 274, 277, 281, 288, 289, 313, 317, 336, 353, 372, 391, 394, 418, 439, 448, 453, 457, 509, 536, 559, 581, 600, 614, 623, 625, 654]}, "(0, 0, ζ)": {"ζ = 0": [0, 0, 0, 68, 86, 87, 100, 101, 111, 114, 118, 126, 131, 131, 137, 145, 150, 152, 166, 169, 171, 188, 188, 214, 216, 244, 263, 273, 275, 276, 281, 286, 304, 307, 339, 345, 348, 363, 363, 409, 435, 436, 444, 457, 470, 507, 535, 569, 581, 595, 605, 609, 617, 638], "ζ = 1/4*": [30, 32, 52, 65, 77, 82, 99, 99, 113, 116, 119, 125, 128, 132, 142, 148, 150, 152, 166, 171, 173, 176, 180, 222, 223, 242, 258, 262, 273, 279, 281, 299, 300, 307, 334, 347, 350, 365, 370, 402, 422, 445, 451, 455, 474, 508, 540, 572, 579, 598, 604, 609, 618, 637], "ζ = 1/2": [55, 56, 57, 63, 66, 83, 98, 104, 113, 115, 116, 124, 127, 130, 137, 140, 160, 161, 162, 172, 172, 174, 177, 226, 231, 238, 246, 261, 274, 275, 282, 292, 307, 320, 320, 349, 351, 370, 372, 396, 416, 450, 452, 454, 479, 509, 545, 575, 577, 597, 608, 611, 618, 637]}}, "density_of_states": {"bin_width_cm-1": 40, "percent_of_modes": [0, 7, 13, 12, 10, 4, 8, 8, 5, 7, 5, 2, 1, 4, 6, 6, 1]}, "mean_frequency_cm-1": 287, "mean_frequency_by_element_cm-1": {"Ba": 106, "Er": 139, "Cu": 212, "Pt": 200, "O": 394}, "debye_temperature_of_the_mean_frequency_K": 550, "widest_gap_cm-1": 0, "zero_point_energy_meV_per_atom": 53.3, "vibrational_free_energy_meV_per_atom": {"50 K": 53, "100 K": 51, "200 K": 38, "298 K": 16, "600 K": -88, "1000 K": -282}, "vibrational_entropy_J_per_K_mol_atoms": {"50 K": 2.2, "100 K": 7.3, "200 K": 17.0, "298 K": 24.6, "600 K": 40.3, "1000 K": 52.7}, "isochoric_heat_capacity_J_per_K_mol_atoms": {"50 K": 4.6, "100 K": 10.5, "200 K": 17.4, "298 K": 20.7, "600 K": 23.7, "1000 K": 24.5}, "isochoric_specific_heat_at_298_K_J_per_g_K": 0.303, "mean_on_site_force_constant_N_per_m": {"Ba": 107, "Er": 233, "Cu": 204, "Pt": 716, "O": 167}, "rms_displacement_along_one_axis_at_298_K_Å": {"Ba": 0.085, "Er": 0.065, "Cu": 0.072, "Pt": 0.056, "O": 0.085}, "rms_displacement_along_one_axis_at_0_K_Å": {"Ba": 0.037, "Er": 0.03, "Cu": 0.039, "Pt": 0.026, "O": 0.057}, "rms_displacement_by_axis_at_298_K_Å": {"Ba": {"a": 0.074, "b": 0.079, "c": 0.098}, "Er": {"a": 0.065, "b": 0.064, "c": 0.064}, "Cu": {"a": 0.069, "b": 0.069, "c": 0.072}, "Pt": {"a": 0.056, "b": 0.059, "c": 0.053}, "O": {"a": 0.083, "b": 0.086, "c": 0.084}}}, "structure": {"cell": {"a": 12.417, "b": 5.8, "c": 7.363, "beta": 105.68}, "sites": [["Ba", "2a", 0, 0, 0], ["Ba", "4i", 0.1528, 0, 0.5397], ["Er", "4i", 0.3107, 0, 0.1255], ["Cu", "4i", 0.4104, 0, 0.8004], ["Pt", "2d", 0, 0.5, 0.5], ["O", "4i", 0.3326, 0, 0.4491], ["O", "8j", 0.0183, 0.281, 0.7206], ["O", "8j", 0.184, 0.2714, 0.1262]], "relaxed_in": "r²SCAN", "starting_structure": "a calculated one from the Materials Project"}, "ground_state": {"method": "r²SCAN", "program": "our DFT code", "energy_above_hull_meV_per_atom": 0, "magnetic_order_without_4f_moments": "antiferromagnetic"}, "notes_on_the_results": {"notes": ["The zone's boundary is listed only where a wave doubles the cell. The softest mode there has 46% of its kinetic energy on Ba, 29% on Er, 13% on Pt and 10% on O. Ba moves furthest.", "The spectrum has no gap wider than 6 cm⁻¹.", "The forces are those of its calculated antiferromagnetic order at 0 K.", "The remaining notes are on the crystal's structure and ground state.", "Without a U, the gap in r²SCAN of a compound with moments on an open d shell can be several times too narrow."]}, "run_times": {"this_property": ["Our DFT code, r²SCAN single point, 147 runs (spin-polarised): from 27 s (18 atoms, 120 k-points) to 2.8 min (36 atoms, 60 k-points) on 16 vCPUs (AMD EPYC), summing to 3.5 h.", "Our DFT code, PBEsol+U single point, 4 runs (18 atoms, spin-polarised): from 28 s (30 k-points, light settings) to 58 s (36 k-points) on 4 vCPUs (AMD EPYC), summing to 3.0 min.", "Our DFT code, PBEsol+U single point (18 atoms, 180 k-points, spin-polarised): 57 s on 16 vCPUs (AMD EPYC).", "Our DFT code, PBEsol+U search for the lowest filling of the orbitals, 2 runs (18 atoms, 15 k-points, spin-polarised, light settings): 21 to 23 s each on 4 vCPUs (AMD EPYC).", "Our DFT code, PBEsol+U relaxation (18 atoms, 36 k-points, spin-polarised, 8 steps): 85 s on 16 vCPUs (AMD EPYC).", "Our DFT code, PBEsol+U single point with band energies, 2 runs (18 atoms, 180 k-points, spin-polarised): 66 s (bands at 30 k-points) and 1.9 min (bands at 107 k-points) on 16 vCPUs (AMD EPYC).", "Our DFT code, PBEsol+U DFPT permittivity and Born charges with their ground state (18 atoms, 96 k-points, 384-point k-mesh for the field's response in a reduced basis, spin-polarised): 7.6 min on 16 vCPUs (AMD EPYC).", "phonopy, phonon spectrum and thermal properties from given force constants (18 atoms): 8 s on 4 vCPUs (AMD EPYC).", "phonopy, phonon density of states from given force constants (18 atoms): 4 s on 4 vCPUs (AMD EPYC).", "phonopy, phonon dispersion from given force constants (18 atoms): 2 s on 4 vCPUs (AMD EPYC).", "Together these used 59 vCPU-hours."]}}